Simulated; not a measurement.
{"formula": "BeTe", "space_group": "P6_3mc", "property": "spontaneous polarisation and its reversal", "method": {"name": "r²SCAN, by the Berry phase along a path from a relaxed non-polar structure, at 0 K", "program": "The DFT code, with our own scripts for that structure, the path, the branch and the barrier", "known_error": "In our tests on 22 ferroelectric phases, the polarisation at 0 K was typically 28% from the one measured at finite temperature and usually too high, by half or more in all five with barriers under 5 meV per atom. At worst it was 6.6 times the measured one in SrBi₂Ta₂O₉ and 3.5 times in Sn₂P₂S₆, or 1.9 and 2.3 times other published values, which we took up only after seeing those misses. No measurement tests the barrier or the field."}, "notes": ["The polarisation is the change from the reference, a non-polar structure halfway to the reversed crystal, on the one branch that the Berry phase follows over 6 points of a path from there to the crystal, which are interpolated and not relaxed. It is the charge that this route carries, and one that moves other atoms, or turns whole molecules, can give another size or the opposite sign.", "The reference was relaxed with its symmetry held, and is given with its own axes, origin and order of sites.", "The shifts of the crystal's sites run from the reference to the crystal, and are measured from the mean of the Te atoms.", "The reference is the top of the path. Another route could be easier.", "The ideal field comes from the path's steepest slope of the energy against the polarisation, with the whole crystal turning over at once. Real crystals switch at far lower fields, by moving the walls between domains, if they don't break down first.", "References were sought only in the crystal's primitive cell. An antipolar order that needs a larger cell wasn't tried, and could lie far lower, even below the crystal.", "The values leave out spin–orbit coupling.", "The remaining notes are on the crystal's structure and ground state.", "The gap in r²SCAN is typically 20 to 30% too narrow, by our tests.", "With spin–orbit coupling a gap in r²SCAN is usually too narrow, so it needn't be nearer the real one than the gap without."], "caution": "Some of these results are doubtful; see the notes after them.", "values": {"spontaneous_polarisation_μC_per_cm2": 58.5, "switching_barrier_upper_bound_meV_per_atom": 225, "polar_well_depth_upper_bound_meV_per_atom": 225, "ideal_switching_field_upper_bound_MV_per_cm": 47.0, "its_components_along_the_axes_μC_per_cm2": {"c": 58.5}, "quanta_between_branches_μC_per_cm2": {"c": 116}, "shifts_along_the_polarisation_Å": {"Be": 0.83, "Te": 0.0}, "reference_band_gap_eV": 3.01, "reference_energy_above_the_crystal_meV_per_atom": 225, "reference_structure": {"space_group": "P6_3/mmc", "cell": {"a": 4.031, "c": 8.139}, "sites": [["Be", "2c", "1/3", "2/3", 0.25], ["Te", "2d", "1/3", "2/3", 0.75]]}}, "structure": {"cell": {"a": 3.987, "c": 6.582}, "sites": [["Be", "2b", "1/3", "2/3", 0], ["Te", "2b", "1/3", "2/3", 0.3736]], "relaxed_in": "r²SCAN", "starting_structure": "a calculated one from the Materials Project"}, "ground_state": {"method": "r²SCAN", "program": "dft", "energy_above_hull_meV_per_atom": 6, "magnetic_order": "none"}, "notes_on_the_results": {"notes": ["Those differ slightly, which adds to the error of any difference between the runs, and can by itself fail a check.", "The path has a gap at every point that was calculated.", "The search went on to far references, which take a large shear, or a shift of over 1.2 Å for some atom or 0.56 Å as a root mean square. Their paths' values are printed only for comparison, since a real crystal may well not switch by so long a route.", "A far one, in space group I4/mmm, lies 920 meV per atom above the crystal. Its unrelaxed path's barrier is 920 meV per atom, and it carries 58.5 μC/cm².", "The remaining notes are on the crystal's structure and ground state.", "The crystal lies 6 meV per atom above another structure of this formula, one from the Materials Project in space group F-43m."]}, "run_times": {"this_property": ["r²SCAN relaxation, 6 runs (4 atoms): from 10 s (108 k-points, 5 steps) to 27 s (320 k-points, 5 steps) on 4 vCPUs (Intel Xeon), summing to 96 s.", "r²SCAN single point with band energies, 4 runs: from 8 s (4 atoms, 108 k-points, bands at 63 k-points) to 10 s (2 atoms, 160 k-points, bands at 138 k-points) on 4 vCPUs (Intel Xeon), summing to 36 s.", "r²SCAN single point with Berry-phase polarisation (4 atoms, 196 k-points): 13 s on 4 vCPUs (Intel Xeon).", "r²SCAN single point with Berry-phase polarisation, 15 runs (4 atoms): from 6 s (196 k-points) to 17 s (405 k-points) on 4 vCPUs (Intel Xeon), summing to 2.5 min.", "r²SCAN single point (2 atoms, 9×9×9 k-mesh): 11 s on 4 vCPUs (Intel Xeon).", "Together these used 20 vCPU-minutes."]}}